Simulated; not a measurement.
{"property": "adsorption energy", "adsorbate": "PH3", "adsorbate_name": "phosphine", "adsorbate_formula": "H3P", "surface": "bare Cu(110)", "series": ["Adsorption of the hydrides of Si, P, S and Cl on bare Cu(110), changing the element", "Adsorption of PH3 on bare Cu, changing the face"], "definition": "The energy of the slab with one adsorbate, less those of the relaxed clean slab and the free adsorbate, so that a negative one means binding. It has no zero-point, thermal or spin–orbit term.", "method": "Plane-wave PAW DFT, with a dipole correction and Gaussian smearing of 0.2 eV, extrapolated to none. r²SCAN+rVV10 relaxed the slabs at a cutoff of 570 eV with a shifted 2×2 mesh, and their energies are single points with a shifted 4×4 mesh. rev-vdW-DF2, vdW-DF2 and RPBE each relaxed the lowest structure and its references again, with no search of its own (so a looser form may be lower in it) and with the slab scaled to its own lattice, at 510 eV (570 for vdW-DF2). The free adsorbate is in a box, at Γ with 0.01 eV of smearing. The DFT code's cutoffs are the middle of a smooth edge, and its single points have its search for lower electronic states. The slab's runs have no spin.", "slab": "The slab was cut from the bulk crystal, with 6 atomic layers. The lowest 2 are held at the bulk's places. Its cell has 72 Cu, and one adsorbate on one side, which is 0.93 per nm².", "search": "The learned potential PET-MAD with D3 and another learned potential proposed poses from 208 starts and 48 further moves. DFT took a few steps in 10 trials, and went on to relax 4. The search was for the whole molecule, and didn't look for its reactions, whose products may lie much lower. Starts were put in contact, so a barrier may lie between the gas and a structure here.", "known_errors": "Against 16 measured energies of NH₃ and small organic molecules on Cu, Ag, Au and Pt, r²SCAN+rVV10 failed our check. It missed them by 0.22 eV on average (31% of their mean), always binding too strongly, and changes between like cases by 0.22 eV (42%). The other methods' errors in the energies were 11% in rev-vdW-DF2, 34% in vdW-DF2 and 55% in RPBE (4 cases). None of those adsorbates had P. Against the RPA on its own structures, on Cu, Ru, Mo and TiN, r²SCAN+rVV10 bound molecules more strongly by 0.42 eV on average (44%, in 38 cases), and atoms and radicals by 0.45 eV (12%, in 17). rev-vdW-DF2 did so by 21% and 13%. In 70 random cases, two searches that were at least as thorough as this one differed by over 0.05 eV in five (by up to 1.2 eV, or about 50%), and in a sixth only one of them found a minimum with the molecule whole. So a lower structure is missed in a few per cent or more. In 25 cases, 1.3 to 2 times the area moved the energy by 0.02 eV on average (1%), and 0.19 at most. On ten metallic faces two more held layers moved CO's and O's energies by 0.06 eV on average (2%), and by 0.13 at most.", "adsorption_energy_eV": {"r²SCAN+rVV10": -1.12, "rev-vdW-DF2": -0.92, "vdW-DF2": -0.61, "RPBE": -0.48}, "agreement": "The 4 functionals agree on the sign. They span 0.64 eV, or 57% of r²SCAN+rVV10's value.", "log10_of_the_desorption_rate_per_s": {"about": "Only an estimate, which takes the binding energy for the barrier. Its prefactor of 1e15 per second is assumed, and could be off by two or three powers of ten. Each 0.1 eV of error in the energy is about another, and r²SCAN+rVV10 mostly binds too strongly, so the true rate is probably higher, and may lie outside the range. A reaction may come first.", "150 °C": {"r²SCAN+rVV10": 2, "range_over_the_functionals": [2, 9]}, "300 °C": {"r²SCAN+rVV10": 5, "range_over_the_functionals": [5, 11]}}, "in_r²SCAN+rVV10": {"geometry": {"about": "A bond here is a distance within 0.4 Å of the sum of two covalent radii, or 0.3 Å with H.", "binding": "Its P is bonded to 2 Cu of the surface; 1 of its H is bonded to 1 Cu of the surface.", "bonds_to_the_surface": {"adsorbate P (which had bonds to 3 H) to surface Cu": {"ang": [2.2, 2.44], "bond_index_ICOBI": [0.3, 0.14]}, "adsorbate H (which had bonds to 1 P) to surface Cu": {"ang": [1.83], "bond_index_ICOBI": [0.07]}}, "height_of_its_lowest_P_over_the_outermost_Cu_ang": 1.97, "its_most_changed_bonds_free_and_adsorbed_ang": {"P–H": [[1.419, 1.478], [1.419, 1.414], [1.419, 1.415]]}, "angles_free_and_adsorbed_deg": {"at its bonded P": [[92.8, 92.8, 92.8], [94.6, 94.6, 99.1]]}, "largest_move_in_the_slab_but_for_H_ang": {"Cu": 0.05}, "shortest_distance_to_its_periodic_images_ang": 8.53}, "parts_of_the_energy_eV": {"straining_the_slab": 0.03, "straining_the_adsorbate": 0.06, "joining_the_two_in_those_shapes": -1.21}, "rVV10's_term_within_the_whole_eV": -0.23, "bader_charges_e": {"net_on_the_adsorbate's_atoms": 0.04, "at_its_closest_bonds_before_and_after": {"adsorbate P (which had bonds to 3 H)": [1.52, 1.47], "adsorbate H (which had bonds to 1 P)": [-0.51, -0.44], "surface Cu": [0.0, 0.07]}}, "dipole_of_the_free_adsorbate_debye": 0.64, "work_function_clean_and_covered_eV": [4.53, 3.96], "d_band_centre_of_the_clean_site_from_the_fermi_level_eV": {"Cu": -2.43}, "vibrations": {"about": "Harmonic and unscaled. The slab is fixed but for atoms bonded to the adsorbate (unless 6.5 or more times as heavy as their partner), so some modes are partly the slab's. The zero-point change is with all of it fixed. The adsorbed list has only modes with over 12% of their kinetic energy on the adsorbate. Modes against the surface are rough, and those under 100 cm⁻¹ aren't listed.", "free_per_cm": [2404, 2403, 2392, 1132, 1132, 1000], "adsorbed_per_cm": [2397, 2382, 1915, 1106, 1021, 972, 444, 381, 299, 249, 133, 131], "change_of_zero_point_energy_on_adsorption_eV": 0.05}, "other_relaxed_structures": [{"binding": "Its P is bonded to 1 Cu of the surface.", "closest_bonds": ["adsorbate P (which had bonds to 3 H) to surface Cu, 2.20 Å"], "energy_from_the_same_zero_eV": -1.11}], "structure": {"about": "In Å, from the slab's nearest atom, with z along the outward normal.", "cell_ang": [[10.07, 0.0, 0.0], [0.0, 10.681, 0.0], [0.0, 0.0, 23.0]], "adsorbate": ["P 1.49 0.00 1.93", "H 0.01 0.00 1.83", "H 1.54 -1.08 2.84", "H 1.54 1.07 2.85"], "nearest_atoms_of_the_slab": ["Cu 0.00 0.00 0.00", "Cu 2.56 0.00 0.00", "Cu -2.50 0.00 -0.05", "Cu 1.28 -1.79 -1.21", "Cu 1.28 1.79 -1.21", "Cu -1.24 1.78 -1.18", "Cu -1.24 -1.78 -1.18", "Cu 2.54 -3.56 -0.05", "Cu 2.54 3.56 -0.05", "Cu 0.02 3.56 -0.05"]}}, "as_the_other_functionals_relaxed_it": {"rev-vdW-DF2": {"lattice_longer_by_percent": 1.3, "binding": "Its P is bonded to 1 Cu of the surface.", "bond_from_its_P_to_Cu_ang": 2.23}, "vdW-DF2": {"lattice_longer_by_percent": 5.4, "binding": "Its P is bonded to 1 Cu of the surface.", "bond_from_its_P_to_Cu_ang": 2.32}, "RPBE": {"lattice_longer_by_percent": 3.2, "binding": "Its P is bonded to 1 Cu of the surface.", "bond_from_its_P_to_Cu_ang": 2.26}}, "orbital_levels_from_the_vacuum_eV": {"about": "An empty level within 1.2 eV of the vacuum is left out.", "r²SCAN+rVV10": {"free_adsorbate": {"highest_filled": -6.95}}}, "runs_below": "They are those on the slab with its adsorbate, and any that ran out of memory. The references' had like inputs, and are left out with their warnings. The first steps were stopped after six on purpose, which the DFT code can call a failure.", "run_times": ["relaxations with a learned potential, and not DFT (76 atoms): 23 s on one shared H100.", "search for poses with the learned potential PET-MAD-S 1.6.0 and D3 (76 atoms): 837 s on 16 vCPUs (AMD EPYC).", "r²SCAN+rVV10 first steps from several poses in the DFT code, 3 runs (76 atoms): 565 to 733 s each on 8 vCPUs (AMD EPYC, Intel Xeon).", "r²SCAN+rVV10 relaxation, 2 runs (76 atoms): 136 to 453 s each on 8 vCPUs (Intel Xeon).", "r²SCAN+rVV10 forces at displaced structures, for vibrations, in the DFT code (76 atoms): 2,673 s on 8 vCPUs (Intel Xeon).", "r²SCAN+rVV10 single point, 3 runs (76 atoms): 238 to 481 s each on 16 vCPUs (AMD EPYC, Intel Xeon).", "rev-vdW-DF2 relaxation (76 atoms): 573 s on 8 vCPUs (Intel Xeon).", "rev-vdW-DF2 single point (76 atoms): 92 s on 16 vCPUs (Intel Xeon).", "vdW-DF2 relaxation (76 atoms): 682 s on 8 vCPUs (Intel Xeon).", "vdW-DF2 single point (76 atoms): 85 s on 16 vCPUs (AMD EPYC).", "RPBE relaxation (76 atoms): 623 s on 8 vCPUs (Intel Xeon).", "RPBE single point (76 atoms): 61 s on 16 vCPUs (AMD EPYC)."]}